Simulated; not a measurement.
{"formula": "Rb2PrCl5", "space_group": "Pnma", "property": "infrared spectrum", "method": {"name": "r²SCAN+rVV10, from the harmonic vibrations at Γ and the Born charges, with the response to a field in r²SCAN", "program": "our DFT code", "known_error": "In our tests of r²SCAN on 200 measured infrared and Raman lines of 41 crystals, half of the frequencies were within 1.6% and nine in ten within 7%, soft ones worst, but no intensity was compared with a measurement; none of those tests used our PAW files with 4f in the core."}, "notes": ["By symmetry, the optical modes are 14Ag + 10B1g + 14B2g + 10B3g, seen in Raman spectra alone; 13B1u + 9B2u + 13B3u, seen in infrared spectra alone; and 10Au, seen in neither.", "Only a few kinds of bond are examined in naming a mode's motion, so it may also stretch others.", "The lines are at their harmonic, transverse frequencies. Stability away from Γ wasn't calculated. Intensities are areas, averaged over directions and for a mole of the formula as it's written. A relative one has the largest as 100, and is null where symmetry forbids the line. Brackets give the direction of the field that is absorbed. Only the main shares of the kinetic energy are given.", "The remaining notes are on the crystal's structure and ground state.", "Pr is calculated as trivalent, with its 4f electrons held in the core, so their moment and levels are left out. Its PAW file is pslibrary's, regenerated with an added f projector that was set by agreement with VASP.", "The gap in r²SCAN+rVV10 is usually too narrow, but the 4f levels that are left out, above all Pr's and Tb's, can really lie inside a wide gap, and make the real one narrower still."], "values": {"infrared_active_lines": 35, "strongest_line_cm-1": 212, "its_intensity_km_per_mol": 189, "total_intensity_km_per_mol": 1056, "highest_polar_longitudinal_frequency_cm-1": 257, "lines": [{"frequency_cm-1": 35, "symmetry": "Ag", "relative_intensity": null, "raman_active": true, "kinetic_energy": "Rb 68%, Cl 31%"}, {"frequency_cm-1": 38, "symmetry": "B3u (∥ a)", "relative_intensity": 0, "raman_active": false, "kinetic_energy": "Pr 47%, Cl 41%"}, {"frequency_cm-1": 39, "symmetry": "B1u (∥ c)", "relative_intensity": 0, "raman_active": false, "kinetic_energy": "Pr 41%, Cl 39%, Rb 20%"}, {"frequency_cm-1": 43, "symmetry": "Au", "relative_intensity": null, "raman_active": false, "kinetic_energy": "Pr 62%, Cl 31%"}, {"frequency_cm-1": 47, "symmetry": "B3g", "relative_intensity": null, "raman_active": true, "kinetic_energy": "Rb 69%, Cl 26%"}, {"frequency_cm-1": 50, "symmetry": "B2u (∥ b)", "relative_intensity": 0, "raman_active": false, "kinetic_energy": "Rb 67%, Cl 27%"}, {"frequency_cm-1": 53, "symmetry": "B2g", "relative_intensity": null, "raman_active": true, "kinetic_energy": "Pr 50%, Cl 29%, Rb 21%"}, {"frequency_cm-1": 54, "symmetry": "B3g", "relative_intensity": null, "raman_active": true, "kinetic_energy": "Rb 73%, Cl 26%"}, {"frequency_cm-1": 56, "symmetry": "Au", "relative_intensity": null, "raman_active": false, "kinetic_energy": "Rb 91%"}, {"frequency_cm-1": 57, "symmetry": "B1g", "relative_intensity": null, "raman_active": true, "kinetic_energy": "Rb 73%, Cl 27%"}, {"frequency_cm-1": 58, "symmetry": "B1g", "relative_intensity": null, "raman_active": true, "kinetic_energy": "Rb 97%"}, {"frequency_cm-1": 63, "symmetry": "B1u (∥ c)", "relative_intensity": 6, "raman_active": false, "kinetic_energy": "Rb 62%, Cl 23%, Pr 16%"}, {"frequency_cm-1": 64, "symmetry": "B3g", "relative_intensity": null, "raman_active": true, "kinetic_energy": "Rb 70%, Cl 28%"}, {"frequency_cm-1": 66, "symmetry": "B2u (∥ b)", "relative_intensity": 0, "raman_active": false, "kinetic_energy": "Pr 35%, Rb 35%, Cl 31%"}, {"frequency_cm-1": 68, "symmetry": "B3u (∥ a)", "relative_intensity": 9, "raman_active": false, "kinetic_energy": "Rb 43%, Cl 38%, Pr 19%"}, {"frequency_cm-1": 68, "symmetry": "B1u (∥ c)", "relative_intensity": 0, "raman_active": false, "kinetic_energy": "Rb 65%, Cl 21%"}, {"frequency_cm-1": 69, "symmetry": "Ag", "relative_intensity": null, "raman_active": true, "kinetic_energy": "Rb 43%, Pr 29%, Cl 28%"}, {"frequency_cm-1": 70, "symmetry": "Au", "relative_intensity": null, "raman_active": false, "kinetic_energy": "Rb 92%"}, {"frequency_cm-1": 71, "symmetry": "Ag", "relative_intensity": null, "raman_active": true, "kinetic_energy": "Pr 61%, Cl 26%"}, {"frequency_cm-1": 72, "symmetry": "B2u (∥ b)", "relative_intensity": 0, "raman_active": false, "kinetic_energy": "Rb 96%"}, {"frequency_cm-1": 74, "symmetry": "B2g", "relative_intensity": null, "raman_active": true, "kinetic_energy": "Rb 52%, Cl 27%, Pr 21%"}, {"frequency_cm-1": 77, "symmetry": "Au", "relative_intensity": null, "raman_active": false, "kinetic_energy": "Cl 54%, Rb 46%"}, {"frequency_cm-1": 79, "symmetry": "B3u (∥ a)", "relative_intensity": 5, "raman_active": false, "kinetic_energy": "Rb 85%"}, {"frequency_cm-1": 79, "symmetry": "Ag", "relative_intensity": null, "raman_active": true, "kinetic_energy": "Rb 74%"}, {"frequency_cm-1": 81, "symmetry": "B2g", "relative_intensity": null, "raman_active": true, "kinetic_energy": "Rb 56%, Pr 24%, Cl 20%"}, {"frequency_cm-1": 82, "symmetry": "B2g", "relative_intensity": null, "raman_active": true, "kinetic_energy": "Rb 59%, Cl 27%"}, {"frequency_cm-1": 85, "symmetry": "B1g", "relative_intensity": null, "raman_active": true, "kinetic_energy": "Cl 77%, Rb 23%"}, {"frequency_cm-1": 89, "symmetry": "Au", "relative_intensity": null, "raman_active": false, "kinetic_energy": "Rb 49%, Cl 44%"}, {"frequency_cm-1": 90, "symmetry": "B1g", "relative_intensity": null, "raman_active": true, "kinetic_energy": "Rb 90%"}, {"frequency_cm-1": 90, "symmetry": "B1u (∥ c)", "relative_intensity": 4, "raman_active": false, "kinetic_energy": "Rb 71%, Cl 23%"}, {"frequency_cm-1": 91, "symmetry": "B2g", "relative_intensity": null, "raman_active": true, "kinetic_energy": "Cl 62%, Pr 21%, Rb 17%"}, {"frequency_cm-1": 92, "symmetry": "Ag", "relative_intensity": null, "raman_active": true, "kinetic_energy": "Rb 51%, Cl 29%, Pr 20%"}, {"frequency_cm-1": 94, "symmetry": "B3g", "relative_intensity": null, "raman_active": true, "kinetic_energy": "Cl 73%, Rb 22%"}, {"frequency_cm-1": 95, "symmetry": "Ag", "relative_intensity": null, "raman_active": true, "kinetic_energy": "Cl 53%, Rb 25%, Pr 21%"}, {"frequency_cm-1": 96, "symmetry": "B2u (∥ b)", "relative_intensity": 6, "raman_active": false, "kinetic_energy": "Cl 70%, Rb 26%"}, {"frequency_cm-1": 102, "symmetry": "B2g", "relative_intensity": null, "raman_active": true, "kinetic_energy": "Rb 49%, Cl 39%"}, {"frequency_cm-1": 103, "symmetry": "B1g", "relative_intensity": null, "raman_active": true, "kinetic_energy": "Cl 51%, Pr 47%"}, {"frequency_cm-1": 107, "symmetry": "B3u (∥ a)", "relative_intensity": 4, "raman_active": false, "kinetic_energy": "Rb 77%, Cl 20%"}, {"frequency_cm-1": 112, "symmetry": "B3g", "relative_intensity": null, "raman_active": true, "kinetic_energy": "Cl 47%, Pr 29%, Rb 24%"}, {"frequency_cm-1": 116, "symmetry": "B3u (∥ a)", "relative_intensity": 0, "raman_active": false, "kinetic_energy": "Cl 73%, Rb 19%"}, {"frequency_cm-1": 117, "symmetry": "Au", "relative_intensity": null, "raman_active": false, "kinetic_energy": "Cl 97%"}, {"frequency_cm-1": 118, "symmetry": "B1u (∥ c)", "relative_intensity": 9, "raman_active": false, "kinetic_energy": "Cl 85%"}, {"frequency_cm-1": 122, "symmetry": "B1g", "relative_intensity": null, "raman_active": true, "kinetic_energy": "Cl 87%"}, {"frequency_cm-1": 122, "symmetry": "B2g", "relative_intensity": null, "raman_active": true, "kinetic_energy": "Cl 72%, Rb 24%"}, {"frequency_cm-1": 122, "symmetry": "Ag", "relative_intensity": null, "raman_active": true, "kinetic_energy": "Cl 93%"}, {"frequency_cm-1": 124, "symmetry": "B1u (∥ c)", "relative_intensity": 15, "raman_active": false, "kinetic_energy": "Cl 82%"}, {"frequency_cm-1": 126, "symmetry": "B3u (∥ a)", "relative_intensity": 2, "raman_active": false, "kinetic_energy": "Cl 79%"}, {"frequency_cm-1": 129, "symmetry": "B2u (∥ b)", "relative_intensity": 35, "raman_active": false, "kinetic_energy": "Cl 83%, Rb 17%"}, {"frequency_cm-1": 130, "symmetry": "Ag", "relative_intensity": null, "raman_active": true, "kinetic_energy": "Cl 90%"}, {"frequency_cm-1": 132, "symmetry": "B3g", "relative_intensity": null, "raman_active": true, "kinetic_energy": "Cl 64%, Pr 24%"}, {"frequency_cm-1": 137, "symmetry": "B3u (∥ a)", "relative_intensity": 29, "raman_active": false, "kinetic_energy": "Cl 81%"}, {"frequency_cm-1": 138, "symmetry": "B2u (∥ b)", "relative_intensity": 12, "raman_active": false, "kinetic_energy": "Cl 91%"}, {"frequency_cm-1": 138, "symmetry": "B3g", "relative_intensity": null, "raman_active": true, "kinetic_energy": "Cl 75%, Rb 24%"}, {"frequency_cm-1": 139, "symmetry": "B1g", "relative_intensity": null, "raman_active": true, "kinetic_energy": "Cl 86%"}, {"frequency_cm-1": 140, "symmetry": "B2g", "relative_intensity": null, "raman_active": true, "kinetic_energy": "Cl 83%, Rb 16%"}, {"frequency_cm-1": 140, "symmetry": "Au", "relative_intensity": null, "raman_active": false, "kinetic_energy": "Cl 90%"}, {"frequency_cm-1": 143, "symmetry": "B1u (∥ c)", "relative_intensity": 2, "raman_active": false, "kinetic_energy": "Cl 82%, Rb 16%"}, {"frequency_cm-1": 145, "symmetry": "B2u (∥ b)", "relative_intensity": 30, "raman_active": false, "kinetic_energy": "Cl 87%"}, {"frequency_cm-1": 151, "symmetry": "Au", "relative_intensity": null, "raman_active": false, "kinetic_energy": "Cl 98%"}, {"frequency_cm-1": 152, "symmetry": "B3g", "relative_intensity": null, "raman_active": true, "kinetic_energy": "Cl 86%"}, {"frequency_cm-1": 156, "symmetry": "B1g", "relative_intensity": null, "raman_active": true, "kinetic_energy": "Cl 88%"}, {"frequency_cm-1": 157, "symmetry": "B3u (∥ a)", "relative_intensity": 7, "raman_active": false, "kinetic_energy": "Cl 91%"}, {"frequency_cm-1": 158, "symmetry": "B1u (∥ c)", "relative_intensity": 17, "raman_active": false, "kinetic_energy": "Cl 89%"}, {"frequency_cm-1": 164, "symmetry": "Ag", "relative_intensity": null, "raman_active": true, "kinetic_energy": "Cl 84%"}, {"frequency_cm-1": 164, "symmetry": "Au", "relative_intensity": null, "raman_active": false, "kinetic_energy": "Cl 84%", "motion": "stretches Pr–Cl"}, {"frequency_cm-1": 165, "symmetry": "B2u (∥ b)", "relative_intensity": 72, "raman_active": false, "kinetic_energy": "Cl 83%", "motion": "stretches Pr–Cl"}, {"frequency_cm-1": 167, "symmetry": "B2g", "relative_intensity": null, "raman_active": true, "kinetic_energy": "Cl 94%"}, {"frequency_cm-1": 176, "symmetry": "Ag", "relative_intensity": null, "raman_active": true, "kinetic_energy": "Cl 96%", "motion": "stretches Pr–Cl"}, {"frequency_cm-1": 176, "symmetry": "B1u (∥ c)", "relative_intensity": 15, "raman_active": false, "kinetic_energy": "Cl 88%", "motion": "stretches Pr–Cl"}, {"frequency_cm-1": 182, "symmetry": "B3u (∥ a)", "relative_intensity": 3, "raman_active": false, "kinetic_energy": "Cl 92%", "motion": "stretches Pr–Cl"}, {"frequency_cm-1": 183, "symmetry": "B2g", "relative_intensity": null, "raman_active": true, "kinetic_energy": "Cl 99%", "motion": "stretches Pr–Cl"}, {"frequency_cm-1": 193, "symmetry": "B1g", "relative_intensity": null, "raman_active": true, "kinetic_energy": "Cl 86%", "motion": "stretches Pr–Cl"}, {"frequency_cm-1": 194, "symmetry": "B3g", "relative_intensity": null, "raman_active": true, "kinetic_energy": "Cl 85%", "motion": "stretches Pr–Cl"}, {"frequency_cm-1": 196, "symmetry": "Au", "relative_intensity": null, "raman_active": false, "kinetic_energy": "Cl 89%", "motion": "stretches Pr–Cl"}, {"frequency_cm-1": 196, "symmetry": "B2u (∥ b)", "relative_intensity": 53, "raman_active": false, "kinetic_energy": "Cl 88%", "motion": "stretches Pr–Cl"}, {"frequency_cm-1": 197, "symmetry": "B1u (∥ c)", "relative_intensity": 0, "raman_active": false, "kinetic_energy": "Cl 98%", "motion": "stretches Pr–Cl"}, {"frequency_cm-1": 198, "symmetry": "B3u (∥ a)", "relative_intensity": 76, "raman_active": false, "kinetic_energy": "Cl 70%, Pr 30%", "motion": "stretches Pr–Cl"}, {"frequency_cm-1": 199, "symmetry": "Ag", "relative_intensity": null, "raman_active": true, "kinetic_energy": "Cl 97%", "motion": "stretches Pr–Cl"}, {"frequency_cm-1": 206, "symmetry": "B2g", "relative_intensity": null, "raman_active": true, "kinetic_energy": "Cl 97%", "motion": "stretches Pr–Cl"}, {"frequency_cm-1": 207, "symmetry": "B3u (∥ a)", "relative_intensity": 3, "raman_active": false, "kinetic_energy": "Cl 96%", "motion": "stretches Pr–Cl"}, {"frequency_cm-1": 212, "symmetry": "B1u (∥ c)", "relative_intensity": 100, "raman_active": false, "kinetic_energy": "Cl 70%, Pr 29%", "motion": "stretches Pr–Cl"}, {"frequency_cm-1": 213, "symmetry": "Ag", "relative_intensity": null, "raman_active": true, "kinetic_energy": "Cl 86%", "motion": "stretches Pr–Cl"}, {"frequency_cm-1": 214, "symmetry": "B2g", "relative_intensity": null, "raman_active": true, "kinetic_energy": "Cl 82%, Pr 18%", "motion": "stretches Pr–Cl"}, {"frequency_cm-1": 214, "symmetry": "B3g", "relative_intensity": null, "raman_active": true, "kinetic_energy": "Cl 89%", "motion": "stretches Pr–Cl"}, {"frequency_cm-1": 217, "symmetry": "B1g", "relative_intensity": null, "raman_active": true, "kinetic_energy": "Cl 86%", "motion": "stretches Pr–Cl"}, {"frequency_cm-1": 220, "symmetry": "Ag", "relative_intensity": null, "raman_active": true, "kinetic_energy": "Cl 74%, Pr 25%", "motion": "stretches Pr–Cl"}, {"frequency_cm-1": 222, "symmetry": "B2g", "relative_intensity": null, "raman_active": true, "kinetic_energy": "Cl 73%, Pr 26%", "motion": "stretches Pr–Cl"}, {"frequency_cm-1": 222, "symmetry": "B3u (∥ a)", "relative_intensity": 38, "raman_active": false, "kinetic_energy": "Cl 70%, Pr 30%", "motion": "stretches Pr–Cl"}, {"frequency_cm-1": 233, "symmetry": "Ag", "relative_intensity": null, "raman_active": true, "kinetic_energy": "Cl 99%", "motion": "stretches Pr–Cl"}, {"frequency_cm-1": 237, "symmetry": "B2g", "relative_intensity": null, "raman_active": true, "kinetic_energy": "Cl 98%", "motion": "stretches Pr–Cl"}, {"frequency_cm-1": 241, "symmetry": "B1u (∥ c)", "relative_intensity": 4, "raman_active": false, "kinetic_energy": "Cl 70%, Pr 29%", "motion": "stretches Pr–Cl"}, {"frequency_cm-1": 245, "symmetry": "B3u (∥ a)", "relative_intensity": 0, "raman_active": false, "kinetic_energy": "Cl 99%", "motion": "stretches Pr–Cl"}, {"frequency_cm-1": 248, "symmetry": "B1u (∥ c)", "relative_intensity": 0, "raman_active": false, "kinetic_energy": "Cl 95%", "motion": "stretches Pr–Cl"}]}, "structure": {"cell": {"a": 12.927, "b": 8.947, "c": 8.111}, "sites": [["Rb", "8d", 0.1705, 0.0076, 0.0613], ["Pr", "4c", 0.0065, 0.25, 0.5749], ["Cl", "4c", 0.0081, 0.25, 0.9198], ["Cl", "4c", 0.183, 0.25, 0.3796], ["Cl", "4c", 0.2962, 0.25, 0.8438], ["Cl", "8d", 0.0723, 0.5438, 0.6686]], "relaxed_in": "r²SCAN+rVV10", "starting_structure": "a calculated one from the Materials Project"}, "ground_state": {"method": "r²SCAN+rVV10", "program": "our DFT code", "energy_above_hull_meV_per_atom": 0, "magnetic_order_without_4f_moments": "none"}, "notes_on_the_results": {"notes": ["The Born charges, as means over directions and each element's atoms, are 1.23 for Rb, 3.62 for Pr and −1.22 for Cl. A line's dipole needn't follow from the mean Born charges, since their principal values run from −1.82 to −0.73 for Cl."]}, "run_times": {"this_property": ["Our DFT code, r²SCAN+rVV10 finite-difference Γ-point phonons with their ground state (32 atoms, 12 k-points): 33 min on 16 vCPUs (AMD EPYC).", "Our DFT code, r²SCAN DFPT permittivity and Born charges with their ground state (32 atoms, 12 k-points, 48-point k-mesh for the field's response in a reduced basis): 6.1 min on 16 vCPUs (AMD EPYC).", "Together these used 11 vCPU-hours."]}}